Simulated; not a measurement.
{"formula": "BaLu2Si3O10", "space_group": "P2_1/m", "property": "orbital make-up of the electronic states", "method": {"name": "r²SCAN, with Löwdin's projections of the states", "program": "our DFT code", "known_error": "In our tests on 61 crystals, our DFT code and VASP agreed within 0.05 eV on a centre and 1 point on a share nine times in ten, but another choice of orbitals often changes a share by 10 to 60% of itself, and typically moves a centre by 0.1 eV, or by 0.3 for an early metal's d and 0.7 for a metal's p."}, "notes": ["Our DFT code projects the states on free atoms' orbitals, made orthogonal by Löwdin's method, and our own script averages over energy, so counts and shares are approximate.", "A shell's centre is the mean energy of the middle 80% of its filled states, over all its element's atoms, and its marks are the means around their 10% and 90% points. Its count includes its share of the bonds, so a formally empty shell has one too.", "What a shell has below the lowest energy that is counted, as in the 2s bands of N, O and F, is left out, so its count can be short.", "Energies are from the valence-band top, and states are counted down to −12 eV, or −17 for Ba 5p. A shell may have gaps between its marks, so its centre is a mean and needn't be a level. Weight in a distant band can pull a mark far out, and the centre too.", "The shares of the highest filled and the lowest empty state are means over any states that are degenerate with them. Those within 0.3 eV can differ, since a flatter band nearby can outweigh that state.", "The empty d shell of Ba is projected on for the shares, and not for the counts.", "The d shells of Ba and Lu are wide enough to take in part of the neighbours' states, so their weight in the filled states can be too high.", "r²SCAN puts Lu's filled 4f levels too high, so their centre is too shallow, and their share of the highest filled states can be too high.", "These states are calculated without spin–orbit coupling, which would split Ba 5p and Lu 4f.", "The remaining notes are on the crystal's structure and ground state.", "The gap in r²SCAN is typically 20 to 30% too narrow, by our tests."], "caution": "Some of these results are doubtful; see the notes after them.", "values": {"filled_shells": {"Ba 5p": {"electrons_per_atom": 5.9, "centre_eV": -10.33, "lower_mark_eV": -10.5, "upper_mark_eV": -9.4}, "Lu 5d": {"electrons_per_atom": 1.2, "centre_eV": -2.92, "lower_mark_eV": -5.2, "upper_mark_eV": -0.9}, "Lu 4f": {"electrons_per_atom": 14.0, "centre_eV": -1.47, "lower_mark_eV": -2.0, "upper_mark_eV": -1.0}, "Si 3p": {"electrons_per_atom": 0.9, "centre_eV": -4.12, "lower_mark_eV": -6.5, "upper_mark_eV": -1.9}, "O 2p": {"electrons_per_atom": 5.1, "centre_eV": -2.41, "lower_mark_eV": -5.4, "upper_mark_eV": -0.5}}, "shares_within_0.3_eV_of_the_valence_band_top_percent": {"O 2p": 88, "Lu 4f": 7, "Lu 5d": 1, "Ba 5d": 1, "Si 3p": 1, "the rest": 2}, "shares_within_0.3_eV_of_the_conduction_band_bottom_percent": {"Ba 5d": 8, "O 2p": 3, "Si 3p": 2, "Lu 5d": 1, "the rest": 86}, "shares_of_the_highest_filled_state_percent": {"O 2p": 92, "Lu 4f": 5, "Ba 5d": 1, "the rest": 2}, "shares_of_the_lowest_empty_state_percent": {"Ba 5d": 6, "Si 3p": 1, "O 2p": 1, "Lu 5d": 1, "the rest": 91}}, "structure": {"cell": {"a": 5.363, "b": 12.13, "c": 6.787, "beta": 106.75}, "sites": [["Ba", "2e", 0.2403, 0.25, 0.4811], ["Lu", "4f", 0.1541, 0.6004, 0.1812], ["Si", "2e", 0.421, 0.25, 0.0127], ["Si", "4f", 0.3043, 0.5588, 0.7122], ["O", "2e", 0.1242, 0.25, 0.8644], ["O", "2e", 0.6366, 0.25, 0.8889], ["O", "4f", 0.1035, 0.5474, 0.8535], ["O", "4f", 0.1579, 0.6192, 0.4984], ["O", "4f", 0.4415, 0.0566, 0.6929], ["O", "4f", 0.4538, 0.1427, 0.1637]], "relaxed_in": "r²SCAN", "starting_structure": "a calculated one from the Materials Project"}, "ground_state": {"method": "r²SCAN", "program": "our DFT code", "energy_above_hull_meV_per_atom": 0, "magnetic_order": "none"}, "notes_on_the_results": {"notes": ["The highest energy at which Ba 5p holds most of the states is −10.18 eV, and the next band begins 2.25 eV above that.", "The rest of the states lies in shells that aren't named, such as most elements' outer s, or in no orbital, as between the atoms. At the conduction-band bottom it is so large that the named shells are a poor description. Most metals' empty p shells aren't projected on, so their neighbours' counts and shares take in part of that weight."]}, "run_times": {"this_property": ["Our DFT code, r²SCAN single point with density of states, 2 runs (32 atoms, 60 k-points, 495-point k-mesh for the density of states): 79 to 94 s each on 16 vCPUs (AMD EPYC).", "Of these, the runs added for the analysis of the shells (methods run: r²SCAN) used 21 vCPU-minutes.", "Of these, the runs added for the analysis of the band edges (methods run: r²SCAN) used 25 vCPU-minutes.", "A calculation may also rest on runs that weren't added for it."]}}